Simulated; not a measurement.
{"formula": "Pd7AgAs2", "space_group": "I4/mmm", "property": "optical response and colour of a metal", "method": {"name": "r²SCAN", "program": "dft", "known_error": "In our tests on 21 metals, its reflectance near 633 nm missed the measured one by 4 percentage points in the median, but by 19 to 28 in copper, TiN and AuAl₂, and in an earlier test by 38 in VN."}, "notes": ["The spectrum is that of independent particles, without local fields or spin–orbit coupling. The free electrons' damping isn't calculated, but taken as 0.1 eV. The transitions between bands are smeared by 0.1 eV, and their lifetimes, which would smooth peaks and dips, are left out.", "A reflectance is a flat surface's at normal incidence, and the colour is that of its mirror reflection in daylight. They and ε are means over polarisations. The film is free-standing and has that mean ε, and the sunlight is AM1.5G. The sphere is far smaller than the wavelength, and a value for a range is a mean over photon energy.", "The lowest plasmon is taken as the first energy at which ε₁ rises through zero with an ε₂ under 2, or under 5 if that zero is sharp."], "values": {"unscreened_plasma_energy_of_free_electrons_eV": 4.36, "least_unscreened_plasma_energy_over_polarisations_eV": 4.03, "polarisation_of_plasmon_and_onset": "along c", "lowest_plasmon_eV": null, "interband_onset_eV": null, "reflectance_percent": {"450 nm": 51, "550 nm": 52, "633 nm": 55, "650 nm": 55}, "permittivity_at_633_nm": {"ε1": -3.7, "ε2": 15}, "interband_ε2": {"0.5 eV": 91, "0.75 eV": 47, "1 eV": 35, "1.25 eV": 28, "1.5 eV": 17, "2 eV": 15, "3 eV": 12, "5 eV": 5.0}, "plasmonic_quality_−ε1/ε2_at_633_nm": 0.24, "colour_CIELAB": {"L*": 77, "a*": 2, "b*": 1, "C*": 2}, "sunlight_absorbed_by_an_opaque_piece_percent": 37, "daylight_through_a_10_nm_film_percent": 30, "width_of_hyperbolic_range_eV": 0.0, "absorption_of_a_small_sphere_in_water_um2_per_um3": {"400 to 700 nm": 19, "700 to 1350 nm": 5.8}, "mean_interband_ε2_from_800_to_2500_nm": 39}, "structure": {"cell": {"a": 4.029, "c": 19.966}, "sites": [["Pd", "2a", 0, 0, 0], ["Pd", "4d", 0, 0.5, 0.25], ["Pd", "8g", 0, 0.5, 0.1003], ["Ag", "2b", 0, 0, 0.5], ["As", "4e", 0, 0, 0.1706]], "relaxed_in": "r²SCAN", "starting_structure": "a calculated one from the Alexandria database"}, "ground_state": {"method": "r²SCAN", "program": "dft", "energy_above_hull_meV_per_atom": 30, "magnetic_order": "none"}, "notes_on_the_results": {"notes": ["The free electrons' plasma energy is 4.36 eV (4.0 across c and 5.0 along c). The plasmon is given for light polarised along c, where the crystal conducts best. That polarisation's ε₁ first rises through zero at 6.29 eV, but with an ε₂ of 3.4 that is too damped to count as a plasmon. With such a loss a zero counts only if its width is under a fifth of its energy, and this one's width is 2.34 eV. That polarisation has no plasmon up to 24 eV.", "For light polarised along c, the ε₂ of the transitions between bands is already over 1 at 0.3 eV, the lowest energy that is looked at, so no onset is given.", "The absorption of a small sphere of it in water has no strong, clear peak between 0.5 and 5 eV, but rises to 88 μm² per μm³ by 5 eV. The sphere's plasmon needs ε₁ near −3.5 and a small ε₂.", "From 5.71 eV to 6.28 eV, ε₁ is negative for one polarisation and positive for another. But to count as hyperbolic it has to be larger in size than ε₂ in both, and no such range is 0.05 eV wide. Within that stretch it comes nearest at 6.19 eV, where ε is 0.33 + 3.8i across c and −0.33 + 3.4i along c."]}, "run_times": {"this_property": ["r²SCAN single point with independent-particle optics (10 atoms, 512 k-points, 173 bands, k·p interpolation between the k-points): 1.9 min on 4 vCPUs (AMD EPYC)."]}}